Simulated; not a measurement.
{"formula": "Ca3Fe3(AsO4)4", "space_group": "P2_1/c", "property": "band gap", "method": {"name": "HSE06, without phonons or spin–orbit coupling", "program": "dft", "known_error": "In our tests on 44 magnetic insulators of 3d metals, HSE06 missed the measured gap, mostly an edge of absorption, by 0.7 eV on average, and was usually too wide."}, "notes": ["Whether the gap is direct is judged in the zone of the magnetic cell, which is twice as large as the crystal's primitive cell and folds its bands.", "Excitations within a partly filled d shell can absorb light far below this gap.", "The remaining notes are on the crystal's structure and ground state.", "r²SCAN+U can choose the wrong magnetic order, or give one to a crystal that really has none."], "structure": {"cell": {"a": 9.051, "b": 5.088, "c": 17.226, "beta": 116.22}, "sites": [["Ca", "2a", 0, 0, 0], ["Ca", "4e", 0.3074, 0.0385, 0.2687], ["Fe", "2d", 0.5, 0, 0.5], ["Fe", "4e", 0.2018, 0.539, 0.3792], ["As", "4e", 0.0416, 0.5204, 0.1572], ["As", "4e", 0.4384, 0.5128, 0.5989], ["O", "4e", 0.0289, 0.6475, 0.6413], ["O", "4e", 0.0941, 0.1394, 0.5894], ["O", "4e", 0.1432, 0.581, 0.8484], ["O", "4e", 0.1917, 0.038, 0.7585], ["O", "4e", 0.2584, 0.5464, 0.5107], ["O", "4e", 0.4174, 0.201, 0.9164], ["O", "4e", 0.436, 0.6218, 0.6891], ["O", "4e", 0.4848, 0.7042, 0.8942]], "relaxed_in": "r²SCAN+U (U = 2.5 eV on Fe)", "starting_structure": "a calculated one from the Materials Project"}, "values": {"band_gap_eV": 3.06, "gap_type": "direct", "least_direct_gap_eV": 3.06, "sizes_of_the_largest_moments_within_atomic_spheres_μB": {"Fe": 3.43}}, "ground_state": {"method": "r²SCAN+U", "program": "dft", "energy_above_hull_meV_per_atom": 27, "band_gap_eV": 2.45, "magnetic_order": "antiferromagnetic"}, "run_times": {"this_property": ["HSE06 single point with band energies (104 atoms, 4 k-points, bands at 1 k-point, spin-polarised): 5.0 min on 32 vCPUs (AMD EPYC)."]}}